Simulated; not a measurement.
{"formula": "KFe(CO3)2", "space_group": "R-3", "property": "altermagnetism and spin splitting", "method": {"name": "r²SCAN+U (U = 2.5 eV on Fe)", "program": "dft", "known_error": "Its classing of a given order agreed with a second analysis for all 137 antiferromagnets in our tests, so it is as sure as the calculated order and structure."}, "notes": ["These values belong to the calculated collinear order, which may well not be the real one, and another order would have others.", "The remaining notes are on the crystal's structure and ground state.", "A non-collinear magnetic order, of which none was calculated, may be lower.", "In our tests on oxides, the gap in r²SCAN with a U missed measured ones by 0.5 eV on average, and was about as often too wide as too narrow.", "r²SCAN+U can choose the wrong magnetic order, or give one to a crystal that really has none."], "values": {"is_altermagnet": false, "largest_spin_moment_within_a_sphere_μB": 4.06}, "structure": {"cell": {"a": 4.845, "c": 18.02}, "sites": [["K", "3a", 0, 0, 0], ["Fe", "3b", 0, 0, 0.5], ["C", "6c", 0, 0, 0.2294], ["O", "18f", 0.0455, 0.4331, 0.8979]], "relaxed_in": "r²SCAN+U (U = 2.5 eV on Fe)", "starting_structure": "a calculated one from the Alexandria database"}, "ground_state": {"method": "r²SCAN+U", "program": "dft", "energy_above_hull_meV_per_atom": 0, "magnetic_order": "antiferromagnetic"}, "notes_on_the_results": {"notes": ["In the calculated order, spins are opposed in 2/3 of the Fe–Fe pairs at 4.84 Å and in 1/3 at 6.63 Å. The real crystal's pattern can be another.", "It isn't an altermagnet, since a translation takes one spin's atoms to the other's, which makes the two spins' bands the same at every k-point. None of the orders that were searched is one."]}}